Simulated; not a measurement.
{"material": "amorphous Hf₀.₈Zr₀.₂O₂ on GaN", "family": "amorphous insulators on GaN and silicon carbide", "design": {"channel": "GaN", "host": "Hf", "guest": "Zr", "share": 0.2, "nitrogen": 0}, "what": "one periodic stack of amorphous Hf₀.₈Zr₀.₂O₂ and GaN(0001), with two interfaces", "formula": "Ga120Hf28Zr7H18N120O79", "method": "Quenched from the melt with the learned potential PET-MAD, and partly relaxed in r²SCAN with the channel's inner planes held. The barriers use this stack's line-up, HSE06 edges for the channel, and dielectric-dependent PBE0 edges for the vibrating glass. The channel is two mirrored halves, whose backs are capped with hydrogen and face each other across a gap.", "check_against_measurements": {"summary": "Barriers for holes were compared with 18 photoemission values from three groups, mostly of simple oxides on GaN. A change of insulator within one group's values was 0.63 eV off, against 1.03 eV for predicting no change, but among the metal oxides alone it was hardly better than predicting no change. Barriers for electrons failed the same check (1.6 eV off, no better than no change), and oxynitrides, the interface's own dipole and the other properties are unchecked.", "properties": {"barrier for holes": {"bar": "missed, with an error in a change of 0.63 eV, where 0.5 was allowed and predicting no change gives 1.03", "least_change_taken_as_resolved": "0.65 eV"}}, "failed": {"barrier for electrons": "an error in a change of 1.63 eV, against a bar of 0.50 and 1.60 for predicting no change"}}, "caveats": ["The hybrid's gaps of these glasses can miss those of real films by about 2 eV either way. Silica's is 9.9 eV against a measured 8.9 (Afanas'ev and Stesmans, 2000), and MgO's barriers on GaN are 2.3 eV for holes and 0.1 for electrons, against a measured 1.2 and 2.8 (Supardan and colleagues, 2019)."], "caution": "Some of these results are doubtful; see the notes after them.", "against_photoemission": "This very pair wasn't compared. In the check's HfO₂ on GaN, the barrier for holes is 0.31 eV above the median of 2 series of measurements (whose values span 1.3 eV). This design may miss by another amount.", "quench_ps": 13.8, "barriers_ev": {"electrons": 2.038, "holes": 0.873}, "r2scan_gap_at_one_k_point_ev": 2.379, "largest_force_left_ev_angstrom": 0.237, "structure_from_learned_potential": {"lattice_angstrom": [[9.567, 5.524, 0.0], [-9.567, 5.524, 0.0], [0.0, 0.0, 44.295]], "sites_fractional": [["Ga", 0.0, 0.5006, 0.6349], ["Ga", 0.1666, 0.8347, 0.6342], ["Ga", 0.998, 0.9972, 0.6309], ["Ga", 0.1667, 0.3348, 0.6316], ["Ga", 0.3317, 0.6647, 0.6331], ["Ga", 0.3336, 0.1659, 0.6301], ["Ga", 0.5017, 0.5027, 0.6337], ["Ga", 0.6641, 0.8334, 0.6341], ["Ga", 0.4984, 0.999, 0.6322], ["Ga", 0.6698, 0.3316, 0.6349], ["Ga", 0.8345, 0.6647, 0.6344], ["Ga", 0.8336, 0.1659, 0.6298], ["N", 0.1654, 0.6676, 0.6199], ["N", 0.3317, 0.9979, 0.6181], ["N", 0.1652, 0.166, 0.618], ["N", 0.3351, 0.5002, 0.6181], ["N", 0.4969, 0.8323, 0.6187], ["N", 0.5044, 0.3357, 0.6198], ["N", 0.6694, 0.6674, 0.6199], ["N", 0.8306, 0.9963, 0.6178], ["N", 0.665, 0.1659, 0.6182], ["N", 0.8335, 0.4987, 0.6197], ["N", 0.9992, 0.83, 0.6188], ["N", 0.0005, 0.3363, 0.6185], ["Ga", 0.1664, 0.6668, 0.5754], ["Ga", 0.3328, 0.9988, 0.5743], ["Ga", 0.1663, 0.1667, 0.5741], ["Ga", 0.3341, 0.5004, 0.5745], ["Ga", 0.4997, 0.8331, 0.5748], ["Ga", 0.5018, 0.3347, 0.5751], ["Ga", 0.6675, 0.667, 0.5754], ["Ga", 0.8323, 0.9986, 0.5741], ["Ga", 0.6659, 0.1669, 0.5744], ["Ga", 0.8335, 0.4998, 0.5754], ["Ga", 0.9999, 0.8321, 0.5748], ["Ga", 0.0004, 0.3347, 0.5744], ["N", 0.0, 0.5, 0.5603], ["N", 0.1667, 0.8333, 0.5603], ["N", 0.0, 0.0, 0.5603], ["N", 0.1667, 0.3333, 0.5603], ["N", 0.3333, 0.6667, 0.5603], ["N", 0.3333, 0.1667, 0.5603], ["N", 0.5, 0.5, 0.5603], ["N", 0.6667, 0.8333, 0.5603], ["N", 0.5, 0.0, 0.5603], ["N", 0.6667, 0.3333, 0.5603], ["N", 0.8333, 0.6667, 0.5603], ["N", 0.8333, 0.1667, 0.5603], ["Ga", 0.0, 0.5, 0.5162], ["Ga", 0.1667, 0.8333, 0.5162], ["Ga", 0.0, 0.0, 0.5162], ["Ga", 0.1667, 0.3333, 0.5162], ["Ga", 0.3333, 0.6667, 0.5162], ["Ga", 0.3333, 0.1667, 0.5162], ["Ga", 0.5, 0.5, 0.5162], ["Ga", 0.6667, 0.8333, 0.5162], ["Ga", 0.5, 0.0, 0.5162], ["Ga", 0.6667, 0.3333, 0.5162], ["Ga", 0.8333, 0.6667, 0.5162], ["Ga", 0.8333, 0.1667, 0.5162], ["N", 0.1667, 0.6667, 0.5017], ["N", 0.3333, 1.0, 0.5017], ["N", 0.1667, 0.1667, 0.5017], ["N", 0.3333, 0.5, 0.5017], ["N", 0.5, 0.8333, 0.5017], ["N", 0.5, 0.3333, 0.5017], ["N", 0.6667, 0.6667, 0.5017], ["N", 0.8333, 1.0, 0.5017], ["N", 0.6667, 0.1667, 0.5017], ["N", 0.8333, 0.5, 0.5017], ["N", 0.0, 0.8333, 0.5017], ["N", 1.0, 0.3333, 0.5017], ["Ga", 0.1667, 0.6667, 0.4575], ["Ga", 0.3333, 1.0, 0.4575], ["Ga", 0.1667, 0.1667, 0.4575], ["Ga", 0.3333, 0.5, 0.4575], ["Ga", 0.5, 0.8333, 0.4575], ["Ga", 0.5, 0.3333, 0.4575], ["Ga", 0.6667, 0.6667, 0.4575], ["Ga", 0.8333, 1.0, 0.4575], ["Ga", 0.6667, 0.1667, 0.4575], ["Ga", 0.8333, 0.5, 0.4575], ["Ga", 0.0, 0.8333, 0.4575], ["Ga", 1.0, 0.3333, 0.4575], ["N", 0.0, 0.5, 0.4431], ["N", 0.1667, 0.8333, 0.4431], ["N", 0.0, 0.0, 0.4431], ["N", 0.1667, 0.3333, 0.4431], ["N", 0.3333, 0.6667, 0.4431], ["N", 0.3333, 0.1667, 0.4431], ["N", 0.5, 0.5, 0.4431], ["N", 0.6667, 0.8333, 0.4431], ["N", 0.5, 0.0, 0.4431], ["N", 0.6667, 0.3333, 0.4431], ["N", 0.8333, 0.6667, 0.4431], ["N", 0.8333, 0.1667, 0.4431], ["Ga", 0.0, 0.5, 0.3989], ["Ga", 0.1667, 0.8333, 0.3989], ["Ga", 0.0, 0.0, 0.3989], ["Ga", 0.1667, 0.3333, 0.3989], ["Ga", 0.3333, 0.6667, 0.3989], ["Ga", 0.3333, 0.1667, 0.3989], ["Ga", 0.5, 0.5, 0.3989], ["Ga", 0.6667, 0.8333, 0.3989], ["Ga", 0.5, 0.0, 0.3989], ["Ga", 0.6667, 0.3333, 0.3989], ["Ga", 0.8333, 0.6667, 0.3989], ["Ga", 0.8333, 0.1667, 0.3989], ["N", 0.1667, 0.6667, 0.3844], ["N", 0.3333, 1.0, 0.3844], ["N", 0.1667, 0.1667, 0.3844], ["N", 0.3333, 0.5, 0.3844], ["N", 0.5, 0.8333, 0.3844], ["N", 0.5, 0.3333, 0.3844], ["N", 0.6667, 0.6667, 0.3844], ["N", 0.8333, 1.0, 0.3844], ["N", 0.6667, 0.1667, 0.3844], ["N", 0.8333, 0.5, 0.3844], ["N", 0.0, 0.8333, 0.3844], ["N", 1.0, 0.3333, 0.3844], ["H", 0.3333, 1.0, 0.3614], ["H", 0.1667, 0.1667, 0.3614], ["H", 0.3333, 0.5, 0.3614], ["H", 0.5, 0.8333, 0.3614], ["H", 0.6667, 0.6667, 0.3614], ["H", 0.6667, 0.1667, 0.3614], ["H", 0.8333, 0.5, 0.3614], ["H", 0.0, 0.8333, 0.3614], ["H", 1.0, 0.3333, 0.3614], ["Ga", 0.0085, 0.505, 0.0031], ["Ga", 0.1705, 0.8419, 0.9997], ["Ga", 0.0051, 0.0037, 0.0007], ["Ga", 0.177, 0.3378, 0.9988], ["Ga", 0.3372, 0.6718, 0.0003], ["Ga", 0.34, 0.1752, 0.998], ["Ga", 0.505, 0.5079, 0.0013], ["Ga", 0.6759, 0.8396, 0.0011], ["Ga", 0.505, 0.0039, 0.9981], ["Ga", 0.6727, 0.3363, 0.0015], ["Ga", 0.8353, 0.6683, 0.0055], ["Ga", 0.8378, 0.1681, 0.0003], ["N", 0.172, 0.6758, 0.0152], ["N", 0.3404, 0.0083, 0.0134], ["N", 0.1734, 0.1718, 0.0142], ["N", 0.3373, 0.5057, 0.015], ["N", 0.5062, 0.8383, 0.0135], ["N", 0.5057, 0.3389, 0.0137], ["N", 0.6689, 0.6714, 0.0166], ["N", 0.8403, 0.0049, 0.0157], ["N", 0.6698, 0.1676, 0.0144], ["N", 0.8391, 0.5007, 0.0163], ["N", 0.0039, 0.837, 0.0152], ["N", 0.0073, 0.3352, 0.0138], ["Ga", 0.1679, 0.6687, 0.059], ["Ga", 0.3349, 0.0017, 0.0579], ["Ga", 0.1681, 0.1678, 0.0582], ["Ga", 0.3334, 0.5006, 0.0587], ["Ga", 0.5008, 0.8343, 0.0581], ["Ga", 0.5001, 0.3335, 0.0583], ["Ga", 0.666, 0.6672, 0.0598], ["Ga", 0.8344, 0.0006, 0.059], ["Ga", 0.6667, 0.1659, 0.0585], ["Ga", 0.8338, 0.4991, 0.0599], ["Ga", 0.0017, 0.8348, 0.0592], ["Ga", 0.0011, 0.3327, 0.0584], ["N", 0.0, 0.5, 0.0731], ["N", 0.1667, 0.8333, 0.0731], ["N", 0.0, 0.0, 0.0731], ["N", 0.1667, 0.3333, 0.0731], ["N", 0.3333, 0.6667, 0.0731], ["N", 0.3333, 0.1667, 0.0731], ["N", 0.5, 0.5, 0.0731], ["N", 0.6667, 0.8333, 0.0731], ["N", 0.5, 0.0, 0.0731], ["N", 0.6667, 0.3333, 0.0731], ["N", 0.8333, 0.6667, 0.0731], ["N", 0.8333, 0.1667, 0.0731], ["Ga", 0.0, 0.5, 0.1173], ["Ga", 0.1667, 0.8333, 0.1173], ["Ga", 0.0, 0.0, 0.1173], ["Ga", 0.1667, 0.3333, 0.1173], ["Ga", 0.3333, 0.6667, 0.1173], ["Ga", 0.3333, 0.1667, 0.1173], ["Ga", 0.5, 0.5, 0.1173], ["Ga", 0.6667, 0.8333, 0.1173], ["Ga", 0.5, 0.0, 0.1173], ["Ga", 0.6667, 0.3333, 0.1173], ["Ga", 0.8333, 0.6667, 0.1173], ["Ga", 0.8333, 0.1667, 0.1173], ["N", 0.1667, 0.6667, 0.1317], ["N", 0.3333, 1.0, 0.1317], ["N", 0.1667, 0.1667, 0.1317], ["N", 0.3333, 0.5, 0.1317], ["N", 0.5, 0.8333, 0.1317], ["N", 0.5, 0.3333, 0.1317], ["N", 0.6667, 0.6667, 0.1317], ["N", 0.8333, 1.0, 0.1317], ["N", 0.6667, 0.1667, 0.1317], ["N", 0.8333, 0.5, 0.1317], ["N", 0.0, 0.8333, 0.1317], ["N", 1.0, 0.3333, 0.1317], ["Ga", 0.1667, 0.6667, 0.1759], ["Ga", 0.3333, 1.0, 0.1759], ["Ga", 0.1667, 0.1667, 0.1759], ["Ga", 0.3333, 0.5, 0.1759], ["Ga", 0.5, 0.8333, 0.1759], ["Ga", 0.5, 0.3333, 0.1759], ["Ga", 0.6667, 0.6667, 0.1759], ["Ga", 0.8333, 1.0, 0.1759], ["Ga", 0.6667, 0.1667, 0.1759], ["Ga", 0.8333, 0.5, 0.1759], ["Ga", 0.0, 0.8333, 0.1759], ["Ga", 1.0, 0.3333, 0.1759], ["N", 0.0, 0.5, 0.1904], ["N", 0.1667, 0.8333, 0.1904], ["N", 0.0, 0.0, 0.1904], ["N", 0.1667, 0.3333, 0.1904], ["N", 0.3333, 0.6667, 0.1904], ["N", 0.3333, 0.1667, 0.1904], ["N", 0.5, 0.5, 0.1904], ["N", 0.6667, 0.8333, 0.1904], ["N", 0.5, 0.0, 0.1904], ["N", 0.6667, 0.3333, 0.1904], ["N", 0.8333, 0.6667, 0.1904], ["N", 0.8333, 0.1667, 0.1904], ["Ga", 0.0, 0.5, 0.2345], ["Ga", 0.1667, 0.8333, 0.2345], ["Ga", 0.0, 0.0, 0.2345], ["Ga", 0.1667, 0.3333, 0.2345], ["Ga", 0.3333, 0.6667, 0.2345], ["Ga", 0.3333, 0.1667, 0.2345], ["Ga", 0.5, 0.5, 0.2345], ["Ga", 0.6667, 0.8333, 0.2345], ["Ga", 0.5, 0.0, 0.2345], ["Ga", 0.6667, 0.3333, 0.2345], ["Ga", 0.8333, 0.6667, 0.2345], ["Ga", 0.8333, 0.1667, 0.2345], ["N", 0.1667, 0.6667, 0.249], ["N", 0.3333, 1.0, 0.249], ["N", 0.1667, 0.1667, 0.249], ["N", 0.3333, 0.5, 0.249], ["N", 0.5, 0.8333, 0.249], ["N", 0.5, 0.3333, 0.249], ["N", 0.6667, 0.6667, 0.249], ["N", 0.8333, 1.0, 0.249], ["N", 0.6667, 0.1667, 0.249], ["N", 0.8333, 0.5, 0.249], ["N", 0.0, 0.8333, 0.249], ["N", 1.0, 0.3333, 0.249], ["H", 0.3333, 1.0, 0.272], ["H", 0.1667, 0.1667, 0.272], ["H", 0.3333, 0.5, 0.272], ["H", 0.5, 0.8333, 0.272], ["H", 0.6667, 0.6667, 0.272], ["H", 0.6667, 0.1667, 0.272], ["H", 0.8333, 0.5, 0.272], ["H", 0.0, 0.8333, 0.272], ["H", 1.0, 0.3333, 0.272], ["O", 0.3492, 0.7011, 0.7309], ["O", 0.8486, 0.65, 0.9107], ["O", 0.5087, 0.0862, 0.7285], ["O", 0.1684, 0.938, 0.7295], ["O", 0.8077, 0.5423, 0.7867], ["Hf", 0.6645, 0.5962, 0.7634], ["O", 0.5789, 0.433, 0.8435], ["O", 0.3093, 0.5949, 0.8166], ["O", 0.5046, 0.6688, 0.8561], ["O", 0.1447, 0.0191, 0.838], ["O", 0.5439, 0.3994, 0.7851], ["O", 0.9917, 0.4634, 0.7944], ["O", 0.0393, 0.8009, 0.8024], ["O", 0.6529, 0.4643, 0.7287], ["O", 0.1639, 0.3302, 0.6733], ["O", 0.2974, 0.0821, 0.7813], ["Zr", 0.8563, 0.012, 0.9306], ["Hf", 0.1129, 0.1511, 0.8641], ["Zr", 0.6716, 0.1688, 0.9293], ["O", 0.7642, 0.0473, 0.7241], ["O", 0.8002, 0.7779, 0.7814], ["O", 0.8168, 0.1351, 0.7799], ["O", 0.1856, 0.8783, 0.9583], ["Hf", 0.0153, 0.6443, 0.7741], ["O", 0.2745, 0.9585, 0.9041], ["Hf", 0.131, 0.4046, 0.8174], ["O", 0.5428, 0.1566, 0.8983], ["O", 0.2721, 0.3476, 0.8356], ["Hf", 0.4399, 0.9968, 0.8713], ["O", 0.3364, 0.2017, 0.9557], ["Hf", 0.9273, 0.8919, 0.8184], ["O", 0.4374, 0.838, 0.897], ["O", 0.703, 0.3277, 0.6767], ["O", 0.2774, 0.2224, 0.8981], ["O", 0.7716, 0.7248, 0.8456], ["O", 0.6994, 0.3375, 0.9598], ["O", 0.8438, 0.4969, 0.8516], ["Hf", 0.4928, 0.6728, 0.7016], ["O", 0.7154, 0.842, 0.9602], ["O", 0.7414, 0.9256, 0.8142], ["O", 0.9924, 0.0349, 0.7848], ["Zr", 0.1647, 0.5081, 0.7056], ["O", 0.0048, 0.3064, 0.7183], ["Hf", 0.3805, 0.3886, 0.9256], ["Zr", 0.1495, 0.0829, 0.756], ["O", 0.3184, 0.509, 0.9045], ["O", 0.3371, 0.1687, 0.672], ["O", 0.0194, 0.3419, 0.907], ["O", 0.0093, 0.2492, 0.8471], ["Zr", 0.3007, 0.6632, 0.8679], ["O", 0.6382, 0.2239, 0.7866], ["O", 0.6302, 0.7366, 0.7368], ["Hf", 0.8572, 0.5086, 0.9392], ["Zr", 0.2531, 0.934, 0.8121], ["Hf", 0.9393, 0.3172, 0.7599], ["O", 0.857, 0.6591, 0.677], ["O", 0.3118, 0.6778, 0.9595], ["Zr", 0.9149, 0.3521, 0.8702], ["O", 0.216, 0.3683, 0.9573], ["O", 0.5958, 0.9684, 0.8525], ["O", 0.5032, 0.6085, 0.7856], ["Hf", 0.3179, 0.8328, 0.9329], ["O", 0.0313, 0.5317, 0.7367], ["O", 0.0156, 0.5115, 0.9606], ["O", 0.9806, 0.9801, 0.6726], ["O", 0.9201, 0.6785, 0.7342], ["O", 0.3156, 0.6391, 0.6745], ["O", 0.0051, 0.5081, 0.6775], ["O", 0.1032, 0.5106, 0.855], ["O", 0.5025, 0.002, 0.9555], ["Hf", 0.8442, 0.4967, 0.7061], ["O", 0.0316, 0.0533, 0.9054], ["Hf", 0.5574, 0.2735, 0.7513], ["O", 0.4957, 0.0201, 0.6742], ["O", 0.3755, 0.2162, 0.7282], ["Hf", 0.3935, 0.7192, 0.7745], ["Hf", 0.701, 0.3853, 0.8163], ["O", 0.143, 0.1833, 0.7194], ["Hf", 0.9495, 0.1121, 0.7009], ["O", 0.7577, 0.2466, 0.8371], ["Hf", 0.9923, 0.837, 0.7021], ["Hf", 0.7363, 0.5691, 0.8723], ["Hf", 0.4577, 0.5126, 0.826], ["Hf", 0.688, 0.6709, 0.9358], ["O", 0.4851, 0.5027, 0.6759], ["O", 0.7645, 0.0881, 0.9025], ["O", 0.5759, 0.5057, 0.9056], ["Hf", 0.1605, 0.4889, 0.9319], ["O", 0.6268, 0.8141, 0.6743], ["O", 0.5562, 0.9055, 0.7774], ["O", 0.9115, 0.9883, 0.8565], ["O", 0.0172, 0.0112, 0.9594], ["O", 0.5135, 0.5303, 0.9597], ["O", 0.8218, 0.1428, 0.9591], ["Hf", 0.3236, 0.3247, 0.6974], ["Hf", 0.6977, 0.8658, 0.861], ["O", 0.7341, 0.8231, 0.9043], ["O", 0.4559, 0.0622, 0.8276], ["Hf", 0.1871, 0.0465, 0.9299], ["O", 0.2788, 0.8161, 0.8489], ["O", 0.1137, 0.3265, 0.776], ["Hf", 0.6764, 0.1429, 0.6998], ["O", 0.8077, 0.6339, 0.9648], ["O", 0.1698, 0.8647, 0.6763], ["O", 0.7626, 0.3082, 0.732], ["O", 0.7986, 0.372, 0.906], ["O", 0.3278, 0.4749, 0.7219], ["Hf", 0.7699, 0.934, 0.764], ["O", 0.1801, 0.6564, 0.9079], ["Hf", 0.6529, 0.0674, 0.8113], ["O", 0.8262, 0.148, 0.671], ["O", 0.2367, 0.7654, 0.7832], ["O", 0.928, 0.9474, 0.73], ["Hf", 0.3401, 0.0306, 0.7009]]}, "structure_after_r2scan": {"lattice_angstrom": [[9.567, 5.524, 0.0], [-9.567, 5.524, 0.0], [0.0, 0.0, 44.295]], "sites_fractional": [["Ga", 0.9981, 0.4977, 0.6348], ["Ga", 0.1645, 0.8323, 0.6347], ["Ga", 0.9956, 0.9932, 0.6313], ["Ga", 0.1651, 0.3324, 0.6317], ["Ga", 0.3294, 0.6615, 0.6332], ["Ga", 0.3317, 0.163, 0.6303], ["Ga", 0.4993, 0.4994, 0.6339], ["Ga", 0.6617, 0.8301, 0.6345], ["Ga", 0.4953, 0.9958, 0.6323], ["Ga", 0.668, 0.3285, 0.6349], ["Ga", 0.8331, 0.6619, 0.635], ["Ga", 0.8311, 0.1623, 0.63], ["N", 0.1635, 0.6653, 0.6199], ["N", 0.3293, 0.9953, 0.618], ["N", 0.1631, 0.1631, 0.6183], ["N", 0.3334, 0.4977, 0.618], ["N", 0.495, 0.8295, 0.6188], ["N", 0.5026, 0.333, 0.6198], ["N", 0.6679, 0.6646, 0.6202], ["N", 0.8288, 0.9932, 0.6178], ["N", 0.6629, 0.1628, 0.6182], ["N", 0.8318, 0.4961, 0.6197], ["N", 0.9976, 0.8272, 0.6188], ["N", 0.9982, 0.333, 0.6185], ["Ga", 0.1662, 0.6668, 0.5755], ["Ga", 0.3325, 0.9985, 0.5744], ["Ga", 0.1659, 0.1664, 0.5743], ["Ga", 0.3339, 0.5002, 0.5745], ["Ga", 0.4995, 0.8328, 0.575], ["Ga", 0.5016, 0.3344, 0.5752], ["Ga", 0.6674, 0.6667, 0.5757], ["Ga", 0.8321, 0.9983, 0.5743], ["Ga", 0.6656, 0.1666, 0.5745], ["Ga", 0.8332, 0.4997, 0.5755], ["Ga", 0.9997, 0.8317, 0.575], ["Ga", 0.0001, 0.3343, 0.5746], ["N", 0.0, 0.5, 0.5603], ["N", 0.1667, 0.8333, 0.5603], ["N", 0.0, 0.0, 0.5603], ["N", 0.1667, 0.3333, 0.5603], ["N", 0.3333, 0.6667, 0.5603], ["N", 0.3333, 0.1667, 0.5603], ["N", 0.5, 0.5, 0.5603], ["N", 0.6667, 0.8333, 0.5603], ["N", 0.5, 0.0, 0.5603], ["N", 0.6667, 0.3333, 0.5603], ["N", 0.8333, 0.6667, 0.5603], ["N", 0.8333, 0.1667, 0.5603], ["Ga", 0.0, 0.5, 0.5162], ["Ga", 0.1667, 0.8333, 0.5162], ["Ga", 0.0, 0.0, 0.5162], ["Ga", 0.1667, 0.3333, 0.5162], ["Ga", 0.3333, 0.6667, 0.5162], ["Ga", 0.3333, 0.1667, 0.5162], ["Ga", 0.5, 0.5, 0.5162], ["Ga", 0.6667, 0.8333, 0.5162], ["Ga", 0.5, 0.0, 0.5162], ["Ga", 0.6667, 0.3333, 0.5162], ["Ga", 0.8333, 0.6667, 0.5162], ["Ga", 0.8333, 0.1667, 0.5162], ["N", 0.1667, 0.6667, 0.5017], ["N", 0.3333, 1.0, 0.5017], ["N", 0.1667, 0.1667, 0.5017], ["N", 0.3333, 0.5, 0.5017], ["N", 0.5, 0.8333, 0.5017], ["N", 0.5, 0.3333, 0.5017], ["N", 0.6667, 0.6667, 0.5017], ["N", 0.8333, 1.0, 0.5017], ["N", 0.6667, 0.1667, 0.5017], ["N", 0.8333, 0.5, 0.5017], ["N", 0.0, 0.8333, 0.5017], ["N", 1.0, 0.3333, 0.5017], ["Ga", 0.1667, 0.6667, 0.4575], ["Ga", 0.3333, 1.0, 0.4575], ["Ga", 0.1667, 0.1667, 0.4575], ["Ga", 0.3333, 0.5, 0.4575], ["Ga", 0.5, 0.8333, 0.4575], ["Ga", 0.5, 0.3333, 0.4575], ["Ga", 0.6667, 0.6667, 0.4575], ["Ga", 0.8333, 1.0, 0.4575], ["Ga", 0.6667, 0.1667, 0.4575], ["Ga", 0.8333, 0.5, 0.4575], ["Ga", 0.0, 0.8333, 0.4575], ["Ga", 1.0, 0.3333, 0.4575], ["N", 0.0, 0.5, 0.4431], ["N", 0.1667, 0.8333, 0.4431], ["N", 0.0, 0.0, 0.4431], ["N", 0.1667, 0.3333, 0.4431], ["N", 0.3333, 0.6667, 0.4431], ["N", 0.3333, 0.1667, 0.4431], ["N", 0.5, 0.5, 0.4431], ["N", 0.6667, 0.8333, 0.4431], ["N", 0.5, 0.0, 0.4431], ["N", 0.6667, 0.3333, 0.4431], ["N", 0.8333, 0.6667, 0.4431], ["N", 0.8333, 0.1667, 0.4431], ["Ga", 0.0, 0.5, 0.3989], ["Ga", 0.1667, 0.8333, 0.3989], ["Ga", 0.0, 0.0, 0.3989], ["Ga", 0.1667, 0.3333, 0.3989], ["Ga", 0.3333, 0.6667, 0.3989], ["Ga", 0.3333, 0.1667, 0.3989], ["Ga", 0.5, 0.5, 0.3989], ["Ga", 0.6667, 0.8333, 0.3989], ["Ga", 0.5, 0.0, 0.3989], ["Ga", 0.6667, 0.3333, 0.3989], ["Ga", 0.8333, 0.6667, 0.3989], ["Ga", 0.8333, 0.1667, 0.3989], ["N", 0.1667, 0.6667, 0.3844], ["N", 0.3333, 1.0, 0.3844], ["N", 0.1667, 0.1667, 0.3844], ["N", 0.3333, 0.5, 0.3844], ["N", 0.5, 0.8333, 0.3844], ["N", 0.5, 0.3333, 0.3844], ["N", 0.6667, 0.6667, 0.3844], ["N", 0.8333, 1.0, 0.3844], ["N", 0.6667, 0.1667, 0.3844], ["N", 0.8333, 0.5, 0.3844], ["N", 0.0, 0.8333, 0.3844], ["N", 1.0, 0.3333, 0.3844], ["H", 0.3333, 1.0, 0.3614], ["H", 0.1667, 0.1667, 0.3614], ["H", 0.3333, 0.5, 0.3614], ["H", 0.5, 0.8333, 0.3614], ["H", 0.6667, 0.6667, 0.3614], ["H", 0.6667, 0.1667, 0.3614], ["H", 0.8333, 0.5, 0.3614], ["H", 0.0, 0.8333, 0.3614], ["H", 1.0, 0.3333, 0.3614], ["Ga", 0.0044, 0.5075, 0.0041], ["Ga", 0.1678, 0.8403, 0.9997], ["Ga", 0.0013, 0.0024, 0.0002], ["Ga", 0.1713, 0.336, 0.9992], ["Ga", 0.3345, 0.6713, 0.0007], ["Ga", 0.3362, 0.1738, 0.9975], ["Ga", 0.5015, 0.5063, 0.0005], ["Ga", 0.674, 0.8375, 0.0006], ["Ga", 0.5028, 0.0032, 0.9981], ["Ga", 0.6731, 0.3372, 0.0005], ["Ga", 0.832, 0.665, 0.003], ["Ga", 0.8331, 0.1654, 0.0], ["N", 0.1717, 0.6767, 0.0159], ["N", 0.3381, 0.0079, 0.0133], ["N", 0.1702, 0.1702, 0.014], ["N", 0.334, 0.504, 0.0147], ["N", 0.5048, 0.8376, 0.0133], ["N", 0.504, 0.3378, 0.0129], ["N", 0.6669, 0.669, 0.0159], ["N", 0.8374, 0.0033, 0.0156], ["N", 0.6672, 0.1676, 0.0142], ["N", 0.8347, 0.5002, 0.0167], ["N", 0.9999, 0.8347, 0.0145], ["N", 0.0025, 0.3347, 0.0136], ["Ga", 0.168, 0.669, 0.0593], ["Ga", 0.3346, 0.0017, 0.0577], ["Ga", 0.1675, 0.1673, 0.0581], ["Ga", 0.3332, 0.5005, 0.0586], ["Ga", 0.5009, 0.8344, 0.058], ["Ga", 0.5002, 0.3334, 0.0578], ["Ga", 0.6662, 0.667, 0.0592], ["Ga", 0.834, 0.0003, 0.0589], ["Ga", 0.6663, 0.1662, 0.0583], ["Ga", 0.8329, 0.4995, 0.0599], ["Ga", 0.0005, 0.8338, 0.0586], ["Ga", 0.0004, 0.3324, 0.0582], ["N", 0.0, 0.5, 0.0731], ["N", 0.1667, 0.8333, 0.0731], ["N", 0.0, 0.0, 0.0731], ["N", 0.1667, 0.3333, 0.0731], ["N", 0.3333, 0.6667, 0.0731], ["N", 0.3333, 0.1667, 0.0731], ["N", 0.5, 0.5, 0.0731], ["N", 0.6667, 0.8333, 0.0731], ["N", 0.5, 0.0, 0.0731], ["N", 0.6667, 0.3333, 0.0731], ["N", 0.8333, 0.6667, 0.0731], ["N", 0.8333, 0.1667, 0.0731], ["Ga", 0.0, 0.5, 0.1173], ["Ga", 0.1667, 0.8333, 0.1173], ["Ga", 0.0, 0.0, 0.1173], ["Ga", 0.1667, 0.3333, 0.1173], ["Ga", 0.3333, 0.6667, 0.1173], ["Ga", 0.3333, 0.1667, 0.1173], ["Ga", 0.5, 0.5, 0.1173], ["Ga", 0.6667, 0.8333, 0.1173], ["Ga", 0.5, 0.0, 0.1173], ["Ga", 0.6667, 0.3333, 0.1173], ["Ga", 0.8333, 0.6667, 0.1173], ["Ga", 0.8333, 0.1667, 0.1173], ["N", 0.1667, 0.6667, 0.1317], ["N", 0.3333, 1.0, 0.1317], ["N", 0.1667, 0.1667, 0.1317], ["N", 0.3333, 0.5, 0.1317], ["N", 0.5, 0.8333, 0.1317], ["N", 0.5, 0.3333, 0.1317], ["N", 0.6667, 0.6667, 0.1317], ["N", 0.8333, 1.0, 0.1317], ["N", 0.6667, 0.1667, 0.1317], ["N", 0.8333, 0.5, 0.1317], ["N", 0.0, 0.8333, 0.1317], ["N", 1.0, 0.3333, 0.1317], ["Ga", 0.1667, 0.6667, 0.1759], ["Ga", 0.3333, 1.0, 0.1759], ["Ga", 0.1667, 0.1667, 0.1759], ["Ga", 0.3333, 0.5, 0.1759], ["Ga", 0.5, 0.8333, 0.1759], ["Ga", 0.5, 0.3333, 0.1759], ["Ga", 0.6667, 0.6667, 0.1759], ["Ga", 0.8333, 1.0, 0.1759], ["Ga", 0.6667, 0.1667, 0.1759], ["Ga", 0.8333, 0.5, 0.1759], ["Ga", 0.0, 0.8333, 0.1759], ["Ga", 1.0, 0.3333, 0.1759], ["N", 0.0, 0.5, 0.1904], ["N", 0.1667, 0.8333, 0.1904], ["N", 0.0, 0.0, 0.1904], ["N", 0.1667, 0.3333, 0.1904], ["N", 0.3333, 0.6667, 0.1904], ["N", 0.3333, 0.1667, 0.1904], ["N", 0.5, 0.5, 0.1904], ["N", 0.6667, 0.8333, 0.1904], ["N", 0.5, 0.0, 0.1904], ["N", 0.6667, 0.3333, 0.1904], ["N", 0.8333, 0.6667, 0.1904], ["N", 0.8333, 0.1667, 0.1904], ["Ga", 0.0, 0.5, 0.2345], ["Ga", 0.1667, 0.8333, 0.2345], ["Ga", 0.0, 0.0, 0.2345], ["Ga", 0.1667, 0.3333, 0.2345], ["Ga", 0.3333, 0.6667, 0.2345], ["Ga", 0.3333, 0.1667, 0.2345], ["Ga", 0.5, 0.5, 0.2345], ["Ga", 0.6667, 0.8333, 0.2345], ["Ga", 0.5, 0.0, 0.2345], ["Ga", 0.6667, 0.3333, 0.2345], ["Ga", 0.8333, 0.6667, 0.2345], ["Ga", 0.8333, 0.1667, 0.2345], ["N", 0.1667, 0.6667, 0.249], ["N", 0.3333, 1.0, 0.249], ["N", 0.1667, 0.1667, 0.249], ["N", 0.3333, 0.5, 0.249], ["N", 0.5, 0.8333, 0.249], ["N", 0.5, 0.3333, 0.249], ["N", 0.6667, 0.6667, 0.249], ["N", 0.8333, 1.0, 0.249], ["N", 0.6667, 0.1667, 0.249], ["N", 0.8333, 0.5, 0.249], ["N", 0.0, 0.8333, 0.249], ["N", 1.0, 0.3333, 0.249], ["H", 0.3333, 1.0, 0.272], ["H", 0.1667, 0.1667, 0.272], ["H", 0.3333, 0.5, 0.272], ["H", 0.5, 0.8333, 0.272], ["H", 0.6667, 0.6667, 0.272], ["H", 0.6667, 0.1667, 0.272], ["H", 0.8333, 0.5, 0.272], ["H", 0.0, 0.8333, 0.272], ["H", 1.0, 0.3333, 0.272], ["O", 0.3351, 0.6854, 0.7305], ["O", 0.831, 0.6436, 0.9085], ["O", 0.5009, 0.0769, 0.7281], ["O", 0.1609, 0.9409, 0.7299], ["O", 0.7896, 0.51, 0.7837], ["Hf", 0.6476, 0.5778, 0.7628], ["O", 0.5553, 0.4043, 0.8427], ["O", 0.2808, 0.5585, 0.8132], ["O", 0.4734, 0.6407, 0.8547], ["O", 0.1244, 0.9879, 0.8381], ["O", 0.5274, 0.3806, 0.7842], ["O", 0.9804, 0.4341, 0.7929], ["O", 0.0188, 0.7623, 0.8052], ["O", 0.648, 0.456, 0.7275], ["O", 0.1626, 0.3293, 0.6732], ["O", 0.2684, 0.0633, 0.7828], ["Zr", 0.8445, 0.004, 0.9295], ["Hf", 0.0908, 0.1215, 0.8632], ["Zr", 0.6674, 0.1699, 0.9293], ["O", 0.7585, 0.0444, 0.7256], ["O", 0.7884, 0.7519, 0.7808], ["O", 0.8026, 0.1125, 0.7817], ["O", 0.1828, 0.8798, 0.9584], ["Hf", 0.9999, 0.6193, 0.7743], ["O", 0.2635, 0.9503, 0.9033], ["Hf", 0.1067, 0.3725, 0.8177], ["O", 0.5291, 0.1287, 0.8986], ["O", 0.2491, 0.3145, 0.8335], ["Hf", 0.4277, 0.9761, 0.8701], ["O", 0.3258, 0.1985, 0.9552], ["Hf", 0.9072, 0.8544, 0.8194], ["O", 0.4245, 0.8215, 0.8967], ["O", 0.699, 0.3195, 0.6764], ["O", 0.2569, 0.2121, 0.8982], ["O", 0.746, 0.6893, 0.8463], ["O", 0.7091, 0.3376, 0.9589], ["O", 0.8303, 0.477, 0.8478], ["Hf", 0.4836, 0.6627, 0.7011], ["O", 0.7109, 0.8332, 0.96], ["O", 0.715, 0.8891, 0.8131], ["O", 0.9698, 0.0014, 0.7864], ["Zr", 0.1568, 0.4965, 0.7055], ["O", 0.9993, 0.2926, 0.718], ["Hf", 0.3595, 0.3799, 0.9255], ["Zr", 0.1347, 0.092, 0.7594], ["O", 0.2824, 0.4895, 0.9043], ["O", 0.3326, 0.1632, 0.6719], ["O", 0.9611, 0.3914, 0.9157], ["O", 0.9923, 0.2304, 0.8513], ["Zr", 0.2771, 0.641, 0.8693], ["O", 0.6225, 0.201, 0.7855], ["O", 0.6188, 0.7227, 0.7369], ["Hf", 0.8596, 0.5032, 0.9346], ["Zr", 0.2333, 0.9099, 0.8115], ["Hf", 0.9211, 0.2887, 0.7588], ["O", 0.8555, 0.6521, 0.6771], ["O", 0.3067, 0.6775, 0.9596], ["Zr", 0.8848, 0.3329, 0.8706], ["O", 0.1961, 0.363, 0.9573], ["O", 0.589, 0.9528, 0.8531], ["O", 0.4892, 0.5906, 0.7856], ["Hf", 0.3159, 0.8364, 0.9326], ["O", 0.0195, 0.5116, 0.7364], ["O", 0.0161, 0.5365, 0.9633], ["O", 0.9719, 0.9686, 0.6726], ["O", 0.9223, 0.6695, 0.7342], ["O", 0.3103, 0.6324, 0.6744], ["O", 0.0005, 0.4985, 0.677], ["O", 0.0829, 0.4842, 0.8561], ["O", 0.4996, 0.0014, 0.9554], ["Hf", 0.8411, 0.489, 0.706], ["O", 0.0139, 0.0306, 0.9045], ["Hf", 0.5554, 0.2644, 0.7501], ["O", 0.4877, 0.0127, 0.674], ["O", 0.3722, 0.2117, 0.7288], ["Hf", 0.3757, 0.6974, 0.7742], ["Hf", 0.6812, 0.3616, 0.8153], ["O", 0.1345, 0.1668, 0.7175], ["Hf", 0.9381, 0.097, 0.701], ["O", 0.7361, 0.2247, 0.8369], ["Hf", 0.989, 0.8316, 0.7038], ["Hf", 0.711, 0.5256, 0.8735], ["Hf", 0.4345, 0.4839, 0.8248], ["Hf", 0.677, 0.6618, 0.9345], ["O", 0.4783, 0.4956, 0.6758], ["O", 0.7867, 0.1209, 0.9019], ["O", 0.5515, 0.4969, 0.9046], ["Hf", 0.1492, 0.4992, 0.9354], ["O", 0.6209, 0.8073, 0.6746], ["O", 0.5367, 0.8846, 0.7772], ["O", 0.8897, 0.9607, 0.8551], ["O", 0.0081, 0.0109, 0.9588], ["O", 0.5007, 0.5238, 0.9589], ["O", 0.8068, 0.129, 0.9593], ["Hf", 0.3162, 0.3148, 0.6978], ["Hf", 0.6721, 0.8291, 0.8591], ["O", 0.7126, 0.8206, 0.904], ["O", 0.4393, 0.0371, 0.8261], ["Hf", 0.1759, 0.0383, 0.9296], ["O", 0.2642, 0.7953, 0.8483], ["O", 0.0909, 0.2778, 0.7761], ["Hf", 0.6676, 0.1317, 0.6993], ["O", 0.7988, 0.6207, 0.9628], ["O", 0.1649, 0.8599, 0.6765], ["O", 0.7559, 0.2965, 0.7314], ["O", 0.7431, 0.3728, 0.8998], ["O", 0.3208, 0.464, 0.7226], ["Hf", 0.7564, 0.9123, 0.7649], ["O", 0.1712, 0.6587, 0.9086], ["Hf", 0.6343, 0.043, 0.811], ["O", 0.8181, 0.1362, 0.6709], ["O", 0.2206, 0.7458, 0.7823], ["O", 0.9143, 0.9365, 0.7304], ["Hf", 0.3297, 0.0245, 0.7021]]}, "definitions": "The barrier for holes is the channel's valence edge less the insulator's, and that for electrons is the insulator's conduction edge less the channel's. By our own rule, the glass's valence edge passes over one filled level for every 20 anions, which in oxides usually puts it 0.2 to 0.7 eV under the highest, and with nitrogen can put it further. Its conduction edge passes over up to as many empty levels that are spread over fewer than ten atoms.", "notes_on_the_results": {"known_limit": "Against 12 measured cases on GaN and SiC, ten of this method's conduction edges were within about 0.8 eV, as often high as low. MgO's was about 3 eV too low, and that of an oxide of Al and Ti 1.5 eV too high. So a change in the barrier for electrons between insulators was no better than predicting none. "}, "run_times": ["r²SCAN and HSE06 on the channel's crystal (4 atoms): 11 s on 16 vCPUs (Intel Xeon).", "melt, quench and vibrations of the glass with PET-MAD, 6 runs (105 atoms): 1,433 to 2,146 s each on 4 vCPUs (AMD EPYC).", "r²SCAN relaxation of the glass in the DFT code, 6 runs (105 atoms): 159 to 619 s each on 16 vCPUs (AMD EPYC, Intel Xeon).", "levels of the glass in the DFT code, once with HSE06 and twice with dielectric-dependent PBE0, 6 runs (105 atoms): 418 to 557 s each on 16 vCPUs (AMD EPYC).", "melt and quench of the insulator on the channel with PET-MAD, 10 runs (282 atoms): 700 to 2,130 s each on 16 vCPUs (AMD EPYC, Intel Xeon).", "r²SCAN relaxation of the stack in the DFT code, 10 runs (372 atoms): 416 to 819 s each on 16 vCPUs (AMD EPYC, Intel Xeon)."]}